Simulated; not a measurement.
{"formula": "Pd6AgAs", "space_group": "C2/m", "property": "optical response and colour of a metal", "method": {"name": "r²SCAN", "program": "dft", "known_error": "In our tests on 21 metals, its reflectance near 633 nm missed the measured one by 4 percentage points in the median, but by 19 to 28 in copper, TiN and AuAl₂, and in an earlier test by 38 in VN."}, "notes": ["The spectrum is that of independent particles, without local fields or spin–orbit coupling. The free electrons' damping isn't calculated, but taken as 0.1 eV. The transitions between bands are smeared by 0.1 eV, and their lifetimes, which would smooth peaks and dips, are left out.", "A reflectance is a flat surface's at normal incidence, and the colour is that of its mirror reflection in daylight. They and ε are means over polarisations. The film is free-standing and has that mean ε, and the sunlight is AM1.5G. The sphere is far smaller than the wavelength, and a value for a range is a mean over photon energy.", "The lowest plasmon is taken as the first energy at which ε₁ rises through zero with an ε₂ under 2, or under 5 if that zero is sharp."], "structure": {"cell": {"a": 9.079, "b": 4.318, "c": 6.769, "beta": 111.96}, "sites": [["Pd", "4i", 0.22, 0, 0.3817], ["Pd", "4i", 0.2468, 0, 0.8562], ["Pd", "4i", 0.4812, 0, 0.2733], ["Ag", "2a", 0, 0, 0], ["As", "2c", 0, 0, 0.5]], "relaxed_in": "r²SCAN", "starting_structure": "a calculated one from the Alexandria database"}, "values": {"unscreened_plasma_energy_of_free_electrons_eV": 4.57, "least_unscreened_plasma_energy_over_polarisations_eV": 4.43, "polarisation_of_plasmon_and_onset": "none, as they are those of the mean ε", "lowest_plasmon_eV": null, "interband_onset_eV": null, "reflectance_percent": {"450 nm": 53, "550 nm": 58, "633 nm": 62, "650 nm": 63}, "permittivity_at_633_nm": {"ε1": -8.0, "ε2": 17}, "interband_ε2": {"0.5 eV": 80, "0.75 eV": 49, "1 eV": 38, "1.25 eV": 31, "1.5 eV": 24, "2 eV": 16, "3 eV": 10, "5 eV": 5.8}, "plasmonic_quality_−ε1/ε2_at_633_nm": 0.47, "colour_CIELAB": {"L*": 81, "a*": 1, "b*": 5, "C*": 5}, "sunlight_absorbed_by_an_opaque_piece_percent": 35, "daylight_through_a_10_nm_film_percent": 28, "width_of_hyperbolic_range_eV": 0.0, "absorption_of_a_small_sphere_in_water_um2_per_um3": {"400 to 700 nm": 20, "700 to 1350 nm": 4.7}, "mean_interband_ε2_from_800_to_2500_nm": 41}, "ground_state": {"method": "r²SCAN", "program": "dft", "energy_above_hull_meV_per_atom": 57, "magnetic_order": "none"}, "notes_on_the_results": {"notes": ["The free electrons' plasma energy is 4.57 eV (4.7 at 20° from a, 4.6 along b and 4.4 at 42° from c). The mean ε₁ first rises through zero at 6.95 eV, but with an ε₂ of 3.7 that is too damped to count as a plasmon. With such a loss a zero counts only if its width is under a fifth of its energy, and this one's width is more than that energy. The mean ε has no plasmon up to 24 eV.", "The mean ε₂ of the transitions between bands is already over 1 at 0.3 eV, the lowest energy that is looked at, so no onset is given.", "At 633 nm, depending on the polarisation, the reflectance runs from 60 to 63%, a contrast of 4 points by the unrounded values.", "The absorption of a small sphere of it in water has no strong, clear peak between 0.5 and 5 eV, but rises to 77 μm² per μm³ by 5 eV. The sphere's plasmon needs ε₁ near −3.5 and a small ε₂.", "From 6.09 eV to 6.50 eV, ε₁ is negative for one polarisation and positive for another, and that is the widest of several such stretches. But to count as hyperbolic it has to be larger in size than ε₂ in both, and no such range is 0.05 eV wide. Within that stretch it comes nearest at 6.24 eV, where ε is −0.82 + 4.5i at 12° from a and 0.18 + 4.3i along b."]}, "run_times": {"this_property": ["r²SCAN single point with independent-particle optics (8 atoms, 480 k-points, 240-point k-mesh for the optics, 141 bands, k·p interpolation between the k-points): 3.3 min on 4 vCPUs (Intel Xeon)."]}}